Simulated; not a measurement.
{"formula": "Li2Pd2Cd2InSn", "space_group": "P-4m2", "property": "Mössbauer parameters", "of": {"nucleus": "119Sn"}, "method": {"name": "r²SCAN", "program": "dft", "known_error": "In our tests its isomer shifts missed 27 measured ones by 0.12 mm/s on average, and its splittings were typically a quarter off, and too large for tin(II)."}, "notes": ["The parameters are for atoms at rest. Velocities are for the γ ray of 23.87 keV. The splitting has the sign of eQVzz, for the excited level's tabulated quadrupole moment Q of −132 mb (Stone, IAEA, INDC(NDS)-0833, 2021).", "The isomer shift is against CaSnO₃ or SnO₂, from the density at the nucleus by a straight line that is fitted to the measured shifts of 27 sites. How well it ranks similar crystals hasn't been tested.", "Spin–orbit coupling is left out, which can move the gradients at and beside In and Sn. In our tests it moved some heavy elements' by next to nothing, and Bi's in Bi₂Se₃ by over half."], "caution": "Some of these results are doubtful; see the notes after them.", "structure": {"cell": {"a": 4.623, "c": 6.482}, "sites": [["Li", "2g", 0, 0.5, 0.2494], ["Pd", "2g", 0, 0.5, 0.7463], ["Cd", "1a", 0, 0, 0], ["Cd", "1c", 0.5, 0.5, 0.5], ["In", "1b", 0.5, 0.5, 0], ["Sn", "1d", 0, 0, 0.5]], "relaxed_in": "r²SCAN", "starting_structure": "a calculated one from the Open Quantum Materials Database"}, "values": {"sites": {"Sn": {"isomer_shift_mm_per_s": 1.8, "quadrupole_splitting_mm_per_s": -0.11}}}, "ground_state": {"method": "r²SCAN", "program": "dft", "energy_above_hull_meV_per_atom": 0, "magnetic_order": "none"}, "notes_on_the_results": {"notes": ["At Sn, a coarser mesh of k-points changes the quadrupole splitting by 0.03 mm/s.", "So its gradient, in 10²¹ V/m², isn't given as a value: Vzz = +1.31 along c and η = 0.", "By Löwdin's projections, Sn's valence shell holds 1.53 s and 3.49 p electrons, of which the p orbital along the axis of Vzz holds 1.14 electrons, and the two across it 1.18 each on average. These counts move charge from anions to cations, so they compare only between sites with like neighbours, and to about 0.03 electron. In our tests an imbalance of under 0.2 electron followed the gradient poorly. In a few test crystals an s electron was worth about +3.6 mm/s of shift, and a p electron −0.4."]}, "run_times": {"this_property": ["r²SCAN single point with electric field gradients (8 atoms, 2,916 k-points): 33 s on 16 vCPUs (Intel Xeon).", "r²SCAN single point with electric field gradients (8 atoms, 1,372 k-points): 38 s on 4 vCPUs (Intel Xeon).", "r²SCAN single point (8 atoms, 640 k-points): 52 s on 4 vCPUs (Intel Xeon).", "Together these used 15 vCPU-minutes."]}}